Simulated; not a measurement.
{"material": "amorphous SiO₂/largely crystalline HfO₂ with an oxide layer of 75% Be and 25% Mg", "family": "dipole layers between amorphous silica and largely crystalline hafnia", "design": {"dopant": "Be", "codopant": "Mg", "share": 25}, "added_cations_1e14_per_cm2": {"Be": 5.44, "Mg": 1.81}, "method": "Learned potentials made this structure. NEP89 quenched the two films, and PET-MAD relaxed them, and then, with every mass set to 25 u, melted the middle of the stack at 5000 K, held it at 3200 K for 4.5 ps, cooled it to 1400 K in 9 ps and then to 100 K, and relaxed it. r²SCAN at 500 eV (PAW, Γ point, dipole correction) then relaxed it for up to 12 steps, towards 0.12 eV/Å. Atoms tagged 0 stayed where the potentials put them, and those tagged 2 moved as one body. The undoped stacks' and crystalline oxides' values were calculated beforehand in the DFT code, with the same PAW files. A threshold shift is the vacuum step of a blank, which is the same stack with a layer of HfO₂, less this stack's.", "check_against_measurements": "This method missed its check: for six elements, differences between mean shifts were 0.32 V off, where 0.25 was allowed and predicting no change gives 0.44. That supports a large change's direction, and not its size. The other quantities are unchecked. No measured shift was compared for Be.", "limits": "There is no silicon channel, gate metal or fixed charge, and the layer was put at the interface by hand. The potentials have no explicit long-range electrostatics. PET-MAD's energies favour large dipoles more than r²SCAN's do, so it probably exaggerates differences between layers. The slab's free faces can set its gap. The melt's height is fixed by an assumed volume for each oxide, which the added thickness mostly repeats.", "note": "This is one small glass. Its step scatters from glass to glass by 0.6 to 1.2 V, depending on the layer, so only the mean of many is a prediction. A state's shares are as the DFT code divides it among the atoms, and another division would give other shares.", "zero_of_the_shifts": "The blank only adds HfO₂ to HfO₂, which should shift nothing, yet its vacuum step lies 0.26 ± 0.05 V from that of the stack with no layer, for an unknown cause. So the zero of these shifts is unsure by about that much, and those from the blank were mostly more negative than the measured ones.", "threshold_shift_of_all_cells_V": {"mean": 0.016, "standard_error": 0.08, "cells": 127, "mean_from_the_stack_with_no_layer": 0.277}, "r2SCAN": {"vacuum_step_hafnia_less_silica_eV": -1.777, "slab_gap_eV": 4.106, "highest_filled_state_shares": {"Si": 0.01, "O": 0.94, "Hf": 0.02, "Be": 0.01, "Mg": 0.02}, "lowest_empty_state_shares": {"Si": 0.0, "O": 0.38, "Hf": 0.61, "Be": 0.0, "Mg": 0.0}, "threshold_shift_V": 0.172, "largest_force_left_eV_per_angstrom": 0.075, "dopants": {"Be": {"effective_coordination_number": 3.09, "oxygen_bond_angstrom": 1.561, "share_of_its_oxygens_on_Si": 0.39, "share_of_its_oxygens_on_Hf": 0.61}, "Mg": {"effective_coordination_number": 3.79, "oxygen_bond_angstrom": 2.05, "share_of_its_oxygens_on_Si": 0.88, "share_of_its_oxygens_on_Hf": 0.5}}, "Si_O_Si_bridges": 40, "oxygens_on_one_Si": 17, "O_O_bonds": 0}, "structure_from_the_learned_potentials": {"cell_angstrom": [10.5, 10.5, 28.0], "elements": "Si Si O O Si O O Si O Si Si Si O O O O Si Si O O O O Si O O O O O Si O Si O O O O O Si O Si O Si O O O O O O O O O Si O Si Si Si Si O Si O O O O O Si Si O O O O O O Si O Hf O Hf O O O O O O O O O Hf O Hf Hf O O O O O O Hf Hf O Hf Hf O O O O O O Hf Hf O Hf Hf Hf O O Hf O Hf O O Hf O Hf O O Hf Hf O Hf O O O O O O Hf O O O O Hf O Hf O O Be Be O O Be Be Mg Be Be O O O O O O Mg", "tags": "0110000100011010001011010101101001010110101110000001011100011110110101012221211111212112122112121111211222211121222122222222121122211122112211111111111111111111", "positions_angstrom": [[4.136, 7.156, 6.54], [6.766, 1.438, 15.604], [7.721, 3.992, 11.337], [8.192, 3.64, 8.858], [0.783, 10.255, 6.192], [3.46, 0.611, 9.224], [5.888, 6.121, 8.758], [3.773, 8.27, 11.985], [10.328, 5.417, 8.136], [1.398, 2.364, 6.685], [1.23, 7.497, 6.111], [6.608, 6.924, 12.571], [4.418, 5.162, 16.762], [1.045, 3.868, 6.261], [3.732, 1.203, 11.828], [9.166, 0.664, 9.057], [3.33, 0.616, 7.616], [4.938, 7.411, 9.155], [7.067, 7.218, 14.107], [4.761, 0.127, 7.077], [3.802, 9.296, 13.54], [0.578, 3.195, 14.444], [5.347, 4.935, 7.736], [3.713, 9.24, 16.111], [4.253, 4.158, 8.645], [5.423, 8.083, 12.581], [7.31, 9.97, 7.293], [2.327, 3.055, 9.907], [9.144, 7.992, 11.151], [4.71, 5.647, 6.42], [8.556, 3.009, 10.33], [0.608, 2.029, 8.066], [0.932, 1.259, 5.556], [1.254, 0.896, 10.574], [3.703, 7.352, 8.098], [3.304, 5.164, 10.97], [5.804, 9.42, 7.361], [5.092, 3.41, 10.791], [1.802, 4.223, 13.977], [8.168, 1.87, 6.911], [0.919, 2.263, 9.683], [9.794, 10.191, 6.788], [8.139, 1.583, 11.124], [6.03, 0.577, 14.347], [3.139, 3.331, 13.666], [0.265, 6.257, 5.667], [1.03, 7.616, 7.74], [5.348, 8.243, 6.293], [2.071, 10.156, 7.21], [5.714, 8.797, 8.865], [7.937, 3.423, 7.284], [10.189, 3.044, 10.392], [8.584, 0.428, 7.535], [2.843, 0.438, 10.709], [3.702, 3.9, 10.103], [2.027, 5.965, 11.533], [6.418, 3.913, 7.108], [10.377, 4.962, 6.574], [2.784, 7.264, 5.683], [4.332, 7.549, 10.597], [1.186, 6.378, 10.198], [1.302, 4.981, 12.607], [9.322, 5.549, 14.001], [0.256, 6.779, 8.905], [2.782, 9.628, 14.787], [9.177, 9.618, 11.323], [2.973, 2.084, 6.987], [9.539, 7.586, 9.621], [0.846, 8.879, 5.34], [2.636, 7.185, 12.415], [8.918, 4.305, 6.329], [6.17, 3.964, 11.859], [3.386, 0.354, 22.596], [10.006, 7.352, 21.132], [5.872, 2.103, 20.832], [0.505, 5.362, 18.109], [5.87, 5.602, 20.839], [0.135, 10.073, 16.496], [4.261, 0.45, 18.874], [2.11, 1.633, 17.139], [4.323, 6.78, 14.825], [4.474, 7.414, 18.953], [0.621, 9.1, 20.84], [2.166, 5.179, 15.198], [0.618, 5.603, 20.845], [4.272, 1.772, 13.615], [2.678, 0.773, 14.682], [2.093, 2.103, 22.224], [9.003, 2.209, 18.437], [8.635, 3.851, 22.601], [8.595, 2.108, 20.636], [7.362, 4.858, 15.642], [9.792, 0.396, 19.012], [3.348, 2.109, 20.64], [9.879, 3.897, 19.059], [10.006, 3.852, 21.129], [6.243, 4.275, 17.183], [7.375, 0.417, 16.708], [3.557, 5.607, 18.512], [0.731, 1.351, 15.62], [5.871, 9.101, 20.837], [9.571, 7.948, 14.933], [9.793, 5.409, 16.568], [3.347, 9.1, 20.643], [3.384, 3.852, 22.598], [8.593, 5.601, 20.644], [2.092, 5.601, 22.229], [3.604, 9.139, 18.277], [8.636, 8.486, 17.321], [10.28, 9.147, 18.239], [2.092, 9.101, 22.227], [3.256, 2.293, 18.528], [8.635, 0.355, 22.591], [8.633, 7.352, 22.602], [7.341, 9.1, 22.225], [7.409, 5.886, 17.978], [10.009, 0.352, 21.124], [6.193, 3.851, 22.65], [3.343, 5.601, 20.642], [7.343, 2.103, 22.221], [3.383, 7.351, 22.597], [4.759, 0.353, 21.126], [6.196, 0.354, 22.65], [0.943, 3.85, 22.656], [5.318, 8.323, 14.734], [7.341, 5.601, 22.227], [5.994, 2.825, 13.005], [9.184, 3.999, 15.164], [0.946, 0.353, 22.65], [0.943, 7.354, 22.66], [6.193, 7.353, 22.653], [7.275, 2.913, 18.142], [4.697, 3.787, 18.915], [9.878, 6.962, 18.98], [4.755, 3.852, 21.125], [8.595, 9.098, 20.642], [5.627, 2.517, 16.063], [2.017, 6.583, 17.822], [0.621, 2.104, 20.837], [4.756, 7.35, 21.126], [8.002, 2.236, 14.786], [8.146, 6.875, 15.983], [6.514, 8.306, 16.326], [2.102, 4.059, 18.555], [7.472, 9.392, 16.866], [9.836, 6.965, 13.735], [5.942, 5.479, 12.36], [9.886, 2.507, 16.654], [10.452, 9.304, 15.092], [8.403, 6.111, 19.097], [7.518, 1.534, 13.015], [8.813, 0.333, 10.461], [3.567, 5.691, 15.52], [1.42, 8.884, 14.478], [7.703, 7.307, 11.459], [10.198, 7.615, 12.337], [1.745, 9.161, 18.386], [2.75, 9.421, 11.267], [10.318, 0.226, 14.126], [0.406, 9.535, 12.663]]}, "structure_after_r2SCAN": {"cell_angstrom": [10.5, 10.5, 28.0], "elements": "Si Si O O Si O O Si O Si Si Si O O O O Si Si O O O O Si O O O O O Si O Si O O O O O Si O Si O Si O O O O O O O O O Si O Si Si Si Si O Si O O O O O Si Si O O O O O O Si O Hf O Hf O O O O O O O O O Hf O Hf Hf O O O O O O Hf Hf O Hf Hf O O O O O O Hf Hf O Hf Hf Hf O O Hf O Hf O O Hf O Hf O O Hf Hf O Hf O O O O O O Hf O O O O Hf O Hf O O Be Be O O Be Be Mg Be Be O O O O O O Mg", "tags": "0110000100011010001011010101101001010110101110000001011100011110110101012221211111212112122112121111211222211121222122222222121122211122112211111111111111111111", "positions_angstrom": [[4.136, 7.156, 6.54], [6.605, 1.492, 15.556], [7.681, 4.008, 11.344], [8.192, 3.64, 8.858], [0.783, 10.255, 6.192], [3.46, 0.611, 9.224], [5.888, 6.121, 8.758], [3.698, 8.275, 11.932], [10.328, 5.417, 8.136], [1.398, 2.364, 6.685], [1.23, 7.497, 6.111], [6.5, 6.946, 12.549], [4.206, 5.215, 16.63], [1.045, 3.868, 6.261], [3.66, 1.212, 11.827], [9.166, 0.664, 9.057], [3.33, 0.616, 7.616], [4.938, 7.411, 9.155], [6.924, 7.286, 14.085], [4.761, 0.127, 7.077], [3.658, 9.341, 13.455], [0.428, 3.238, 14.335], [5.347, 4.935, 7.736], [3.517, 9.331, 16.004], [4.253, 4.158, 8.645], [5.334, 8.134, 12.542], [7.31, 9.97, 7.293], [2.296, 3.063, 9.89], [9.04, 7.981, 11.098], [4.71, 5.647, 6.42], [8.524, 3.028, 10.338], [0.608, 2.029, 8.066], [0.932, 1.259, 5.556], [1.221, 0.896, 10.564], [3.703, 7.352, 8.098], [3.287, 5.148, 10.978], [5.804, 9.42, 7.361], [5.066, 3.396, 10.776], [1.669, 4.247, 13.886], [8.168, 1.87, 6.911], [0.887, 2.269, 9.683], [9.794, 10.191, 6.788], [8.076, 1.594, 11.096], [5.921, 0.544, 14.334], [3.023, 3.365, 13.62], [0.265, 6.257, 5.667], [1.03, 7.616, 7.74], [5.348, 8.243, 6.293], [2.071, 10.156, 7.21], [5.714, 8.797, 8.865], [7.937, 3.423, 7.284], [10.157, 3.038, 10.406], [8.584, 0.428, 7.535], [2.811, 0.439, 10.689], [3.679, 3.896, 10.092], [2.003, 5.963, 11.499], [6.418, 3.913, 7.108], [10.377, 4.962, 6.574], [2.784, 7.264, 5.683], [4.305, 7.509, 10.583], [1.197, 6.407, 10.168], [1.2, 4.978, 12.502], [9.178, 5.589, 13.859], [0.256, 6.779, 8.905], [2.603, 9.689, 14.664], [9.022, 9.608, 11.261], [2.973, 2.084, 6.987], [9.499, 7.556, 9.595], [0.846, 8.879, 5.34], [2.581, 7.185, 12.387], [8.918, 4.305, 6.329], [6.123, 3.962, 11.856], [3.161, 0.44, 22.446], [9.781, 7.438, 20.983], [5.647, 2.188, 20.683], [0.298, 5.416, 17.985], [5.645, 5.687, 20.69], [-0.029, 10.135, 16.376], [4.072, 0.538, 18.749], [1.934, 1.714, 16.994], [4.174, 6.893, 14.775], [4.258, 7.486, 18.812], [0.396, 9.186, 20.691], [2.001, 5.244, 15.083], [0.393, 5.688, 20.696], [4.172, 1.822, 13.61], [2.487, 0.826, 14.56], [1.868, 2.189, 22.075], [8.768, 2.266, 18.286], [8.41, 3.937, 22.452], [8.37, 2.193, 20.487], [7.188, 4.93, 15.524], [9.62, 0.484, 18.873], [3.123, 2.195, 20.491], [9.643, 3.966, 18.915], [9.781, 3.938, 20.98], [6.041, 4.371, 17.039], [7.245, 0.548, 16.721], [3.334, 5.693, 18.366], [0.539, 1.414, 15.495], [5.646, 9.187, 20.688], [9.42, 7.992, 14.856], [9.591, 5.5, 16.447], [3.122, 9.186, 20.494], [3.159, 3.937, 22.449], [8.368, 5.687, 20.495], [1.867, 5.686, 22.08], [3.43, 9.226, 18.149], [8.463, 8.579, 17.227], [10.118, 9.233, 18.121], [1.867, 9.186, 22.078], [3.081, 2.379, 18.374], [8.41, 0.44, 22.442], [8.408, 7.438, 22.453], [7.116, 9.186, 22.076], [7.198, 5.987, 17.853], [9.784, 0.438, 20.974], [5.968, 3.936, 22.501], [3.118, 5.687, 20.493], [7.118, 2.189, 22.072], [3.158, 7.437, 22.448], [4.534, 0.438, 20.977], [5.971, 0.44, 22.501], [0.718, 3.936, 22.507], [5.173, 8.439, 14.672], [7.116, 5.686, 22.078], [5.928, 2.808, 12.984], [9.008, 4.083, 15.054], [0.721, 0.439, 22.501], [0.718, 7.44, 22.511], [5.968, 7.438, 22.504], [7.059, 3.02, 18.002], [4.501, 3.886, 18.779], [9.674, 7.03, 18.844], [4.53, 3.937, 20.976], [8.37, 9.184, 20.493], [5.404, 2.548, 15.93], [1.794, 6.647, 17.672], [0.396, 2.19, 20.688], [4.531, 7.436, 20.977], [7.834, 2.289, 14.754], [7.969, 6.981, 15.918], [6.326, 8.458, 16.282], [1.896, 4.125, 18.435], [7.3, 9.508, 16.836], [9.716, 7.003, 13.667], [5.871, 5.478, 12.37], [9.73, 2.599, 16.552], [10.254, 9.373, 14.979], [8.204, 6.195, 18.963], [7.464, 1.468, 12.998], [8.713, 0.341, 10.424], [3.39, 5.783, 15.395], [1.229, 8.979, 14.329], [7.6, 7.301, 11.429], [10.101, 7.653, 12.286], [1.578, 9.226, 18.239], [2.727, 9.402, 11.159], [10.042, 0.286, 14.015], [0.215, 9.613, 12.574]]}, "run_times": ["melt and quench of 2 cells with the learned potential PET-MAD, 64 runs (160 atoms): 1,995 to 9,053 s each on 4 vCPUs (AMD EPYC, Intel Xeon).", "r²SCAN relaxation, 128 runs (160 atoms): 138 to 1,126 s each on 16 vCPUs (AMD EPYC, Intel Xeon).", "HSE06 single point, 4 runs (160 atoms): 583 to 738 s each on 16 vCPUs (Intel Xeon)."]}